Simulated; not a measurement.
{"formula": "Ca3Ga2Ge3O12", "space_group": "Ia-3d", "property": "infrared spectrum", "method": {"name": "r²SCAN, from the harmonic vibrations at Γ and the Born charges", "program": "dft", "known_error": "In our tests of r²SCAN on 200 measured infrared and Raman lines of 41 crystals, half of the frequencies were within 1.6% and nine in ten within 7%, soft ones worst, but no intensity was compared with a measurement."}, "notes": ["By symmetry, the optical modes are 3A1g + 8Eg + 14T2g, seen in Raman spectra alone; 17T1u, seen in infrared spectra alone; and 5A1u + 5A2g + 5A2u + 10Eu + 14T1g + 16T2u, seen in neither.", "Only a few kinds of bond are examined in naming a mode's motion, so it may also stretch others.", "The lines are at their harmonic, transverse frequencies. Stability away from Γ wasn't calculated. Intensities are areas, averaged over directions and for a mole of the formula as it's written. A relative one has the largest as 100, and is null where symmetry forbids the line. Only the main shares of the kinetic energy are given.", "The remaining notes are on the crystal's structure and ground state.", "The gap in r²SCAN is typically 20 to 30% too narrow, by our tests."], "caution": "Some of these results are doubtful; see the notes after them.", "values": {"infrared_active_lines": 17, "strongest_line_cm-1": 345, "its_intensity_km_per_mol": 2628, "total_intensity_km_per_mol": 12845, "highest_polar_longitudinal_frequency_cm-1": 800, "lines": [{"frequency_cm-1": 116, "symmetry": "T1u", "relative_intensity": 0, "raman_active": false, "kinetic_energy": "Ge 39%, Ga 37%, O 18%"}, {"frequency_cm-1": 121, "symmetry": "T2u", "relative_intensity": null, "raman_active": false, "kinetic_energy": "Ga 41%, Ge 26%, Ca 18%"}, {"frequency_cm-1": 124, "symmetry": "T1u", "relative_intensity": 0, "raman_active": false, "kinetic_energy": "Ca 41%, Ga 30%, O 23%"}, {"frequency_cm-1": 141, "symmetry": "Eg", "relative_intensity": null, "raman_active": true, "kinetic_energy": "Ge 47%, O 27%, Ca 26%", "motion": "shifts GeO₄ groups"}, {"frequency_cm-1": 142, "symmetry": "A2u", "relative_intensity": null, "raman_active": false, "kinetic_energy": "Ga 48%, O 42%"}, {"frequency_cm-1": 148, "symmetry": "T2g", "relative_intensity": null, "raman_active": true, "kinetic_energy": "Ge 45%, Ca 34%, O 21%", "motion": "shifts GeO₄ groups"}, {"frequency_cm-1": 150, "symmetry": "Eu", "relative_intensity": null, "raman_active": false, "kinetic_energy": "Ga 47%, Ge 33%, O 18%"}, {"frequency_cm-1": 151, "symmetry": "T2u", "relative_intensity": null, "raman_active": false, "kinetic_energy": "Ca 43%, Ga 43%"}, {"frequency_cm-1": 152, "symmetry": "T1g", "relative_intensity": null, "raman_active": false, "kinetic_energy": "Ge 53%, O 27%, Ca 20%", "motion": "shifts GeO₄ groups"}, {"frequency_cm-1": 161, "symmetry": "A2g", "relative_intensity": null, "raman_active": false, "kinetic_energy": "Ge 41%, Ca 31%, O 28%", "motion": "shifts GeO₄ groups"}, {"frequency_cm-1": 162, "symmetry": "T1g", "relative_intensity": null, "raman_active": false, "kinetic_energy": "Ca 73%"}, {"frequency_cm-1": 163, "symmetry": "T2u", "relative_intensity": null, "raman_active": false, "kinetic_energy": "Ge 36%, Ga 34%, Ca 18%"}, {"frequency_cm-1": 167, "symmetry": "T1u", "relative_intensity": 5, "raman_active": false, "kinetic_energy": "Ca 42%, Ge 29%, O 22%"}, {"frequency_cm-1": 174, "symmetry": "T1u", "relative_intensity": 2, "raman_active": false, "kinetic_energy": "Ca 46%, Ge 39%"}, {"frequency_cm-1": 181, "symmetry": "T1g", "relative_intensity": null, "raman_active": false, "kinetic_energy": "Ca 57%, Ge 32%"}, {"frequency_cm-1": 181, "symmetry": "T2g", "relative_intensity": null, "raman_active": true, "kinetic_energy": "Ge 63%, O 34%", "motion": "shifts GeO₄ groups"}, {"frequency_cm-1": 186, "symmetry": "T2u", "relative_intensity": null, "raman_active": false, "kinetic_energy": "Ge 39%, Ga 29%, Ca 19%"}, {"frequency_cm-1": 190, "symmetry": "T2g", "relative_intensity": null, "raman_active": true, "kinetic_energy": "Ca 57%, Ge 26%, O 17%"}, {"frequency_cm-1": 197, "symmetry": "A1u", "relative_intensity": null, "raman_active": false, "kinetic_energy": "Ga 84%, O 16%"}, {"frequency_cm-1": 204, "symmetry": "Eu", "relative_intensity": null, "raman_active": false, "kinetic_energy": "Ga 80%"}, {"frequency_cm-1": 206, "symmetry": "T1u", "relative_intensity": 2, "raman_active": false, "kinetic_energy": "Ga 46%, Ca 29%, Ge 19%"}, {"frequency_cm-1": 209, "symmetry": "T1g", "relative_intensity": null, "raman_active": false, "kinetic_energy": "Ge 45%, Ca 31%, O 24%", "motion": "shifts GeO₄ groups"}, {"frequency_cm-1": 227, "symmetry": "T2g", "relative_intensity": null, "raman_active": true, "kinetic_energy": "Ca 71%, O 22%"}, {"frequency_cm-1": 230, "symmetry": "T2u", "relative_intensity": null, "raman_active": false, "kinetic_energy": "Ga 42%, O 27%, Ge 16%"}, {"frequency_cm-1": 240, "symmetry": "T2g", "relative_intensity": null, "raman_active": true, "kinetic_energy": "Ge 67%, O 27%", "motion": "shifts GeO₄ groups"}, {"frequency_cm-1": 242, "symmetry": "T1u", "relative_intensity": 0, "raman_active": false, "kinetic_energy": "Ga 52%, Ca 20%, O 18%"}, {"frequency_cm-1": 243, "symmetry": "A1u", "relative_intensity": null, "raman_active": false, "kinetic_energy": "Ge 75%, O 24%", "motion": "shifts GeO₄ groups"}, {"frequency_cm-1": 248, "symmetry": "T2u", "relative_intensity": null, "raman_active": false, "kinetic_energy": "O 34%, Ca 30%, Ga 25%"}, {"frequency_cm-1": 249, "symmetry": "Eu", "relative_intensity": null, "raman_active": false, "kinetic_energy": "Ga 31%, O 29%, Ge 27%"}, {"frequency_cm-1": 260, "symmetry": "T1u", "relative_intensity": 67, "raman_active": false, "kinetic_energy": "Ga 56%, O 18%, Ge 16%"}, {"frequency_cm-1": 264, "symmetry": "A2u", "relative_intensity": null, "raman_active": false, "kinetic_energy": "Ca 52%, O 48%"}, {"frequency_cm-1": 268, "symmetry": "T1g", "relative_intensity": null, "raman_active": false, "kinetic_energy": "O 63%, Ca 35%"}, {"frequency_cm-1": 275, "symmetry": "T2g", "relative_intensity": null, "raman_active": true, "kinetic_energy": "O 78%, Ca 19%"}, {"frequency_cm-1": 281, "symmetry": "T2u", "relative_intensity": null, "raman_active": false, "kinetic_energy": "Ca 47%, Ga 24%"}, {"frequency_cm-1": 292, "symmetry": "T1g", "relative_intensity": null, "raman_active": false, "kinetic_energy": "O 64%, Ca 35%"}, {"frequency_cm-1": 292, "symmetry": "Eu", "relative_intensity": null, "raman_active": false, "kinetic_energy": "Ca 41%, O 32%, Ga 25%"}, {"frequency_cm-1": 300, "symmetry": "Eg", "relative_intensity": null, "raman_active": true, "kinetic_energy": "O 93%", "motion": "turns GeO₄ groups"}, {"frequency_cm-1": 303, "symmetry": "T1u", "relative_intensity": 6, "raman_active": false, "kinetic_energy": "O 82%"}, {"frequency_cm-1": 312, "symmetry": "T1u", "relative_intensity": 15, "raman_active": false, "kinetic_energy": "O 74%"}, {"frequency_cm-1": 313, "symmetry": "T1g", "relative_intensity": null, "raman_active": false, "kinetic_energy": "O 73%, Ca 20%"}, {"frequency_cm-1": 314, "symmetry": "Eg", "relative_intensity": null, "raman_active": true, "kinetic_energy": "O 71%, Ca 24%", "motion": "bends GeO₄ groups"}, {"frequency_cm-1": 325, "symmetry": "A2g", "relative_intensity": null, "raman_active": false, "kinetic_energy": "Ca 58%, O 35%"}, {"frequency_cm-1": 330, "symmetry": "T2u", "relative_intensity": null, "raman_active": false, "kinetic_energy": "O 82%, Ga 15%", "motion": "turns GeO₄ groups"}, {"frequency_cm-1": 332, "symmetry": "Eu", "relative_intensity": null, "raman_active": false, "kinetic_energy": "O 74%, Ca 22%", "motion": "bends GeO₄ groups"}, {"frequency_cm-1": 333, "symmetry": "A2u", "relative_intensity": null, "raman_active": false, "kinetic_energy": "Ga 44%, O 28%, Ca 27%"}, {"frequency_cm-1": 335, "symmetry": "A1g", "relative_intensity": null, "raman_active": true, "kinetic_energy": "O 100%", "motion": "turns GeO₄ groups"}, {"frequency_cm-1": 336, "symmetry": "A2g", "relative_intensity": null, "raman_active": false, "kinetic_energy": "O 62%, Ge 28%", "motion": "bends GeO₄ groups"}, {"frequency_cm-1": 337, "symmetry": "T2u", "relative_intensity": null, "raman_active": false, "kinetic_energy": "O 74%", "motion": "turns GeO₄ groups"}, {"frequency_cm-1": 340, "symmetry": "T1g", "relative_intensity": null, "raman_active": false, "kinetic_energy": "O 83%, Ca 16%", "motion": "turns GeO₄ groups"}, {"frequency_cm-1": 345, "symmetry": "T1u", "relative_intensity": 100, "raman_active": false, "kinetic_energy": "Ca 59%, O 23%"}, {"frequency_cm-1": 347, "symmetry": "T2g", "relative_intensity": null, "raman_active": true, "kinetic_energy": "O 93%", "motion": "turns GeO₄ groups"}, {"frequency_cm-1": 350, "symmetry": "Eg", "relative_intensity": null, "raman_active": true, "kinetic_energy": "O 49%, Ca 43%"}, {"frequency_cm-1": 352, "symmetry": "T2u", "relative_intensity": null, "raman_active": false, "kinetic_energy": "O 82%, Ga 15%", "motion": "turns GeO₄ groups"}, {"frequency_cm-1": 375, "symmetry": "T2g", "relative_intensity": null, "raman_active": true, "kinetic_energy": "O 79%, Ge 20%", "motion": "bends GeO₄ groups"}, {"frequency_cm-1": 379, "symmetry": "A2u", "relative_intensity": null, "raman_active": false, "kinetic_energy": "O 82%", "motion": "bends GeO₄ groups"}, {"frequency_cm-1": 383, "symmetry": "T1g", "relative_intensity": null, "raman_active": false, "kinetic_energy": "O 90%"}, {"frequency_cm-1": 384, "symmetry": "A1u", "relative_intensity": null, "raman_active": false, "kinetic_energy": "O 96%", "motion": "bends GeO₄ groups"}, {"frequency_cm-1": 385, "symmetry": "T1u", "relative_intensity": 51, "raman_active": false, "kinetic_energy": "O 85%", "motion": "bends GeO₄ groups"}, {"frequency_cm-1": 395, "symmetry": "T1u", "relative_intensity": 41, "raman_active": false, "kinetic_energy": "O 68%", "motion": "bends GeO₄ groups"}, {"frequency_cm-1": 400, "symmetry": "Eu", "relative_intensity": null, "raman_active": false, "kinetic_energy": "O 91%", "motion": "turns GeO₄ groups"}, {"frequency_cm-1": 409, "symmetry": "T1g", "relative_intensity": null, "raman_active": false, "kinetic_energy": "O 93%", "motion": "bends GeO₄ groups"}, {"frequency_cm-1": 417, "symmetry": "T2g", "relative_intensity": null, "raman_active": true, "kinetic_energy": "O 94%", "motion": "bends GeO₄ groups"}, {"frequency_cm-1": 432, "symmetry": "T1u", "relative_intensity": 2, "raman_active": false, "kinetic_energy": "O 86%", "motion": "bends GeO₄ groups"}, {"frequency_cm-1": 437, "symmetry": "Eg", "relative_intensity": null, "raman_active": true, "kinetic_energy": "O 87%", "motion": "bends GeO₄ groups"}, {"frequency_cm-1": 444, "symmetry": "T2u", "relative_intensity": null, "raman_active": false, "kinetic_energy": "O 96%", "motion": "bends GeO₄ groups"}, {"frequency_cm-1": 458, "symmetry": "A2g", "relative_intensity": null, "raman_active": false, "kinetic_energy": "O 89%", "motion": "bends GeO₄ groups"}, {"frequency_cm-1": 471, "symmetry": "Eg", "relative_intensity": null, "raman_active": true, "kinetic_energy": "O 92%", "motion": "bends GeO₄ groups"}, {"frequency_cm-1": 474, "symmetry": "Eu", "relative_intensity": null, "raman_active": false, "kinetic_energy": "O 92%", "motion": "bends GeO₄ groups"}, {"frequency_cm-1": 486, "symmetry": "T2u", "relative_intensity": null, "raman_active": false, "kinetic_energy": "O 84%", "motion": "bends GeO₄ groups"}, {"frequency_cm-1": 488, "symmetry": "T1u", "relative_intensity": 3, "raman_active": false, "kinetic_energy": "O 82%", "motion": "bends GeO₄ groups"}, {"frequency_cm-1": 490, "symmetry": "Eu", "relative_intensity": null, "raman_active": false, "kinetic_energy": "O 75%", "motion": "bends GeO₄ groups"}, {"frequency_cm-1": 490, "symmetry": "T1g", "relative_intensity": null, "raman_active": false, "kinetic_energy": "O 89%", "motion": "bends GeO₄ groups"}, {"frequency_cm-1": 491, "symmetry": "T2g", "relative_intensity": null, "raman_active": true, "kinetic_energy": "O 94%", "motion": "bends GeO₄ groups"}, {"frequency_cm-1": 494, "symmetry": "A1g", "relative_intensity": null, "raman_active": true, "kinetic_energy": "O 100%", "motion": "bends GeO₄ groups"}, {"frequency_cm-1": 498, "symmetry": "T2u", "relative_intensity": null, "raman_active": false, "kinetic_energy": "O 90%", "motion": "bends GeO₄ groups"}, {"frequency_cm-1": 512, "symmetry": "T2g", "relative_intensity": null, "raman_active": true, "kinetic_energy": "O 88%", "motion": "bends GeO₄ groups"}, {"frequency_cm-1": 536, "symmetry": "A1u", "relative_intensity": null, "raman_active": false, "kinetic_energy": "O 81%", "motion": "bends GeO₄ groups"}, {"frequency_cm-1": 655, "symmetry": "T1g", "relative_intensity": null, "raman_active": false, "kinetic_energy": "O 84%, Ge 16%", "motion": "stretches Ge–O antisymmetrically"}, {"frequency_cm-1": 662, "symmetry": "T2g", "relative_intensity": null, "raman_active": true, "kinetic_energy": "O 84%, Ge 16%", "motion": "stretches Ge–O antisymmetrically"}, {"frequency_cm-1": 676, "symmetry": "T1u", "relative_intensity": 90, "raman_active": false, "kinetic_energy": "O 84%, Ge 16%", "motion": "stretches Ge–O antisymmetrically"}, {"frequency_cm-1": 682, "symmetry": "T2g", "relative_intensity": null, "raman_active": true, "kinetic_energy": "O 83%, Ge 17%", "motion": "stretches Ge–O antisymmetrically"}, {"frequency_cm-1": 684, "symmetry": "T2u", "relative_intensity": null, "raman_active": false, "kinetic_energy": "O 84%, Ge 16%", "motion": "stretches Ge–O antisymmetrically"}, {"frequency_cm-1": 700, "symmetry": "T1u", "relative_intensity": 94, "raman_active": false, "kinetic_energy": "O 85%", "motion": "stretches Ge–O antisymmetrically"}, {"frequency_cm-1": 704, "symmetry": "Eg", "relative_intensity": null, "raman_active": true, "kinetic_energy": "O 81%, Ge 18%", "motion": "stretches Ge–O antisymmetrically"}, {"frequency_cm-1": 717, "symmetry": "Eu", "relative_intensity": null, "raman_active": false, "kinetic_energy": "O 83%, Ge 17%", "motion": "stretches Ge–O antisymmetrically"}, {"frequency_cm-1": 724, "symmetry": "T2u", "relative_intensity": null, "raman_active": false, "kinetic_energy": "O 86%", "motion": "stretches Ge–O antisymmetrically"}, {"frequency_cm-1": 747, "symmetry": "T1g", "relative_intensity": null, "raman_active": false, "kinetic_energy": "O 91%", "motion": "stretches Ge–O"}, {"frequency_cm-1": 748, "symmetry": "T1u", "relative_intensity": 12, "raman_active": false, "kinetic_energy": "O 86%", "motion": "stretches Ge–O antisymmetrically"}, {"frequency_cm-1": 751, "symmetry": "Eg", "relative_intensity": null, "raman_active": true, "kinetic_energy": "O 100%", "motion": "stretches Ge–O symmetrically"}, {"frequency_cm-1": 773, "symmetry": "Eu", "relative_intensity": null, "raman_active": false, "kinetic_energy": "O 97%", "motion": "stretches Ge–O symmetrically"}, {"frequency_cm-1": 779, "symmetry": "A2u", "relative_intensity": null, "raman_active": false, "kinetic_energy": "O 99%", "motion": "stretches Ge–O symmetrically"}, {"frequency_cm-1": 780, "symmetry": "T2u", "relative_intensity": null, "raman_active": false, "kinetic_energy": "O 97%", "motion": "stretches Ge–O symmetrically"}, {"frequency_cm-1": 790, "symmetry": "T1g", "relative_intensity": null, "raman_active": false, "kinetic_energy": "O 94%", "motion": "stretches Ge–O"}, {"frequency_cm-1": 792, "symmetry": "A1u", "relative_intensity": null, "raman_active": false, "kinetic_energy": "O 83%, Ge 17%", "motion": "stretches Ge–O antisymmetrically"}, {"frequency_cm-1": 800, "symmetry": "A1g", "relative_intensity": null, "raman_active": true, "kinetic_energy": "O 100%", "motion": "stretches Ge–O symmetrically"}, {"frequency_cm-1": 817, "symmetry": "A2g", "relative_intensity": null, "raman_active": false, "kinetic_energy": "O 86%", "motion": "stretches Ge–O antisymmetrically"}, {"frequency_cm-1": 828, "symmetry": "T2g", "relative_intensity": null, "raman_active": true, "kinetic_energy": "O 85%", "motion": "stretches Ge–O antisymmetrically"}]}, "structure": {"cell": {"a": 12.254}, "sites": [["Ca", "24c", 0.125, 0, 0.25], ["Ga", "16a", 0, 0, 0], ["Ge", "24d", 0.375, 0, 0.25], ["O", "96h", 0.0335, 0.0503, 0.6507]], "relaxed_in": "r²SCAN", "starting_structure": "a measured one from the Crystallography Open Database"}, "ground_state": {"method": "r²SCAN", "program": "dft", "energy_above_hull_meV_per_atom": 0, "magnetic_order": "none"}, "notes_on_the_results": {"notes": ["The second strongest line, at 700 cm⁻¹, is 94% as strong as the strongest, so a small error could make them change places.", "The Born charges, as means over directions and each element's atoms, are 2.43 for Ca, 3.49 for Ga, 3.22 for Ge and −2.00 for O. A line's dipole needn't follow from the mean Born charges, since their principal values run from −2.67 to −1.63 for O. A flat surface's strongest phonon polariton, at which the permittivity is −1, lies at 776 cm⁻¹, and most of its motion is that of lines of higher frequency than the one at 345 cm⁻¹."]}, "run_times": {"this_property": ["r²SCAN DFPT Γ-point phonons, permittivity and Born charges with their ground state (80 atoms, 3×3×3 k-mesh, further k-points of its own for the field's response): 8.3 min on 16 vCPUs (Intel Xeon)."]}}